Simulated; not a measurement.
{"formula": "SrCuAs", "space_group": "P6_3/mmc", "property": "point defect", "of": {"defect": "interstitial Cu"}, "method": {"name": "HSE06 supercell at one k-point, with the atoms held where r²SCAN left them after a search in PBEsol, and corrected for its size", "program": "VASP 6.6.1, with our DFT code for the band gap and the permittivities, our DFT code for the step to the valence-band top, and pydefect 0.10.1 for the correction", "known_error": "This sort of defect wasn't checked systematically, but donors' levels deeper than 0.1 eV were 0.3 eV from measured ones on average, and anion vacancies' 0.5 eV. Any check of this hybrid's levels against measurement, here or in the notes, used r²SCAN's step from the supercell's highest filled level to the valence-band top. None was repeated with the hybrid's own step, which is used here. That step is calculated in our DFT code, and is taken to be the same in VASP."}, "notes": ["Charges from +3 to −1 were calculated, in a supercell of 48 atoms whose images lie 11.2 Å apart. There, at one mean-value k-point, away from Γ, VASP relaxed twelve defect structures with PBEsol, and then, with r²SCAN, the best at each charge that the defect held. A relaxation stops, often at its first step in the second functional, once it is predicted to gain under 4 meV more in the first or 8 meV in the second, and that gain is counted. One that runs out of steps may have up to 50 meV left. The size correction (after Kumagai and Oba) uses a static permittivity of 16.5 to 19.2 by axis.", "Where Cu has a partly filled d or f shell, its levels are less sure, since its structures and spins come from semilocal functionals, and a hybrid too can misplace such a shell.", "Only its likeliest places were calculated, so a lower one may have been missed. Only the nearest neighbours are listed, so longer bonds may be left out."], "caution": "The crystal's structure or ground state is in some doubt; see the notes after the results.", "values": {"host_band_gap_eV": 0.54, "stable_charges": [1, -1], "further_charges_may_be_stable": true, "transition_levels": [{"charges": "+1/-1", "above_valence_band_eV": 0.26, "below_conduction_band_eV": 0.28}]}, "structure": {"cell": {"a": 4.248, "c": 8.566}, "sites": [["Sr", "2a", 0, 0, 0], ["Cu", "2c", "1/3", "2/3", 0.25], ["As", "2d", "1/3", "2/3", 0.75]], "relaxed_in": "r²SCAN", "starting_structure": "a calculated one from the Materials Project"}, "ground_state": {"method": "r²SCAN", "program": "our DFT code", "energy_above_hull_meV_per_atom": 0, "magnetic_order": "none"}, "notes_on_the_results": {"notes": ["VASP then ran HSE06 on three of the defect's structures and on the perfect cell, with the atoms held. Those are the states that were stable in r²SCAN or might become so, with any other spin that lay lowest in PBEsol but that neither of the two could hold, and the hybrid hasn't tested any other charge. The valence-band top is the perfect cell's highest level, moved by HSE06's own step from its k-point to the true top, and the gap of 0.5 eV is HSE06's by our DFT code. The step from the perfect cell's highest filled level to the valence-band top is 0.55 eV, by two HSE06 runs in our DFT code on r²SCAN's structures: the perfect supercell at its one k-point, and the crystal's own cell on a k-mesh. Having only one k-point shifts that level, usually downwards through the exact exchange, and counting the step from it cancels that error.", "As the Fermi level rises through the gap, the defect's charge goes from +1 to −1. (+1/−1) lies 0.26 eV above the valence-band top and 0.28 eV below the conduction-band bottom. It takes more than one electron at once, but there the charge 0 lies 0.03 eV higher, so near that a negative U isn't shown.", "Counting from the valence-band top, the study from r²SCAN's energies, in the same gap, has (+1/−1) at 0.26 eV.", "At a charge of +1, it has 2 As at 2.36 to 2.39 Å, 2 Cu at 2.42 to 2.48 Å and 2 Sr at 2.62 Å. At a charge of −1, it has 1 As at 2.24 Å and 2 Cu at 2.40 to 2.70 Å, and one As atom has moved 0.8 Å away from it.", "The remaining notes are on the crystal's structure and ground state.", "In r²SCAN, a gap as narrow as this crystal's is often half the real one, or less."]}, "run_times": {"this_property": ["Our DFT code, r²SCAN single point (6 atoms, 81 k-points): 6 s on 4 vCPUs (AMD EPYC).", "Our DFT code, HSE06 single point with band energies, 2 runs (6 atoms, 196 k-points): 44 s (bands at 3 k-points) and 57 s (bands at 1 k-point) on 16 vCPUs (AMD EPYC).", "Our DFT code, r²SCAN single point with band energies (6 atoms, 196 k-points, bands at 4 k-points): 8 s on 4 vCPUs (AMD EPYC).", "Our DFT code, r²SCAN DFPT Γ-point phonons, permittivity and Born charges with their ground state (6 atoms, 405 k-points, further k-points of its own for the field's response): 66 s on 16 vCPUs (AMD EPYC).", "pydefect, finite-size charge corrections, 16 runs: 2 to 5 s each on 4 vCPUs, summing to 38 s.", "Our DFT code, HSE06 single point of the perfect supercell for the step to the valence-band top (48 atoms, 1 k-point): 44 s on 16 vCPUs (Intel Xeon).", "Our DFT code, HSE06 single point with band edges for the step to the valence-band top (6 atoms, 147 k-points): 26 s on 16 vCPUs (Intel Xeon).", "Its runs, timed or not, include those on the perfect crystal, and the semilocal search for the defect's structures."]}}